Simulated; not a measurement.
{"material": "amorphous Si₀.₈Zr₀.₂O₂ on monolayer MoS₂", "family": "amorphous insulators on monolayer channels", "design": {"channel": "MoS2", "host": "Si", "guest": "Zr", "share": 0.2, "nitrogen": 0}, "what": "one periodic stack of amorphous Si₀.₈Zr₀.₂O₂ and monolayer MoS₂, with two interfaces", "formula": "Mo12Zr8H8O84S24Si32", "method": "A stack is periodic, with one perfect trigonal prismatic sheet of 12 formula units between the two faces of a film of the insulator. The film was melted and quenched alone by the learned potential PET-MAD, with every mass set to 25 u, and four hydrogens on each face, which extra anions balance (two H₂O in an oxide). Restraints kept it within 21 Å, the anions apart, and each hydrogen on an anion near its face. That potential, with D3's dispersion, laid the sheet on the film and set the stack's height. Then r²SCAN+rVV10 relaxed its atoms for up to about eight steps at Γ, and r²SCAN at one other k-point lined up the sheet and the film's middle by the potentials at their atoms. The insulator's edges are medians over 6 cells of the glass alone, which PET-MAD quenched and r²SCAN relaxed. They are from PBE0 with 1/ε∞ of exact exchange, in one snapshot of PET-MAD's zero-point and 300 K vibrations. The sheet is cut from the 2H crystal, as r²SCAN+rVV10 relaxes that. Its edges are the free sheet's in HSE06, each moved as spin–orbit coupling moves r²SCAN's. The code is our DFT code, but for the crystal, the spin–orbit shifts and the glass's ε∞, which are VASP's.", "check_against_measurements": {"summary": "This method failed its check, against 20 barriers for holes by photoemission on MoS₂ and WS₂ of one or more layers. A change of insulator was 1.31 eV off (root mean square), where 0.5 was allowed and predicting no change gives 1.28. The values were 1.0 eV off, and the worst, one each of TiO₂ and ZnO, 2.5 eV. Three changes of channel on silica were 0.95 eV off, against 0.57. Six conduction edges by internal photoemission were from 0.4 eV too low to 1.4 eV too high. These figures are from before hydrogen was tethered to the anions in the melt. The channel's gap, which the barrier for electrons subtracts, is unchecked, as are the density, the permittivity and the bonds.", "properties": {}}, "caveats": ["The barriers rest on the dipoles of the film's faces, which the potential and the assumed amount of hydrogen set, and the standard errors leave that out. The potential feels no long-range field, and nothing keeps a film unpolarised. So a stack's barriers are for the film's middle, between faces whose own can differ by 2 eV. An insulator that is grown on a sheet may meet it quite differently, and its screening of the sheet's gap isn't included.", "A stack has a gap if r²SCAN gives it over 0.3 eV at its one k-point. The others are averaged in, and the mean is unsound if they are the majority.", "By our own rule, a cell is partly crystallised if its cations' strongest Bragg peak is over half a perfect crystal's. Glassy ones have 0.15 to 0.4 of it, and some lie between.", "The hybrid's gaps of these glasses can miss those of real films by about 2 eV either way. Silica's is 9.9 eV against a measured 8.9 (Afanas'ev and Stesmans, 2000).", "The quick quench leaves defects in some films, such as molecules of water, or silicon with under four anions."], "against_photoemission": "This very pair wasn't compared. In the check's SiO₂ on monolayer MoS₂, the insulator's conduction edge over the channel's valence edge is 1.41 eV above one group's measured value. In the check's SiO₂ on multilayer MoS₂, the insulator's conduction edge over the channel's valence edge is 0.97 eV above one group's measured value. This design may miss by another amount.", "this_stack": {"electron_barrier_ev": 1.776, "hole_barrier_ev": 5.117, "r2scan_gap_at_one_k_point_ev": 2.001}, "mean_of_all_stacks": {"electron_barrier_ev": 2.997, "hole_barrier_ev": 3.896, "percent_with_a_gap": 100.0}, "partly_crystallised": false, "strongest_bragg_peak_of_the_cations": 0.29, "closest_pair_across_without_hydrogen": {"atoms": "S–O", "angstrom": 2.95}, "hydrogens_on_no_anion": 0, "oxygens_with_two_or_more_hydrogens": 0, "silicons_with_under_four_anions": 0, "quench_ps": 14.1, "structure_from_learned_potential": {"lattice_angstrom": [[11.0, 0.0, 0.0], [-5.5, 9.526, 0.0], [0.0, 0.0, 26.987]], "sites_fractional": [["Mo", 0.174, 0.6761, 0.0591], ["S", 0.8398, 0.343, 0.0009], ["S", 0.8387, 0.3424, 0.1157], ["Mo", 0.3392, 0.0086, 0.0583], ["S", 0.0092, 0.6765, 0.0017], ["S", 0.0058, 0.6761, 0.1162], ["Mo", 0.1729, 0.1762, 0.0584], ["S", 0.8396, 0.8424, 0.0003], ["S", 0.8381, 0.8424, 0.1154], ["Mo", 0.3385, 0.5091, 0.0582], ["S", 0.0066, 0.178, 0.0014], ["S", 0.0054, 0.176, 0.1158], ["Mo", 0.5054, 0.8424, 0.0581], ["S", 0.1726, 0.5099, 0.0009], ["S", 0.1733, 0.5093, 0.1163], ["Mo", 0.5047, 0.3418, 0.0581], ["S", 0.1727, 0.0092, 0.0008], ["S", 0.173, 0.0094, 0.1159], ["Mo", 0.6714, 0.6762, 0.0573], ["S", 0.3386, 0.3426, 0.0006], ["S", 0.3393, 0.3431, 0.1159], ["Mo", 0.8385, 0.009, 0.0579], ["S", 0.5041, 0.6756, 0.0002], ["S", 0.5056, 0.6763, 0.1155], ["Mo", 0.672, 0.175, 0.0582], ["S", 0.3386, 0.842, 0.0008], ["S", 0.3406, 0.8438, 0.1162], ["Mo", 0.8395, 0.5096, 0.0581], ["S", 0.5053, 0.1752, 0.0005], ["S", 0.5053, 0.1754, 0.1157], ["Mo", 0.0062, 0.8424, 0.0583], ["S", 0.6713, 0.508, 0.0006], ["S", 0.6717, 0.5115, 0.1146], ["Mo", 0.0067, 0.3439, 0.0586], ["S", 0.6721, 0.0087, 0.0004], ["S", 0.6722, 0.0088, 0.1158], ["O", 0.0221, 0.8089, 0.3193], ["O", 0.325, 0.761, 0.7344], ["O", 0.8145, 0.0106, 0.6871], ["O", 0.9451, 0.4735, 0.5157], ["Si", 0.0402, 0.8635, 0.4739], ["Si", 0.8566, 0.6929, 0.3154], ["O", 0.1386, 0.501, 0.6924], ["O", 0.3232, 0.4624, 0.5354], ["Si", 0.6534, 0.491, 0.7769], ["O", 0.0217, 0.192, 0.5296], ["Si", 0.752, 0.3692, 0.6514], ["O", 0.9727, 0.3363, 0.7499], ["Si", 0.1383, 0.3806, 0.7365], ["Si", 0.3166, 0.4485, 0.5942], ["Si", 0.8312, 0.5047, 0.4052], ["O", 0.714, 0.4717, 0.447], ["Zr", 0.0116, 0.0397, 0.7302], ["O", 0.0349, 0.6116, 0.7612], ["Si", 0.4755, 0.9018, 0.726], ["O", 0.535, 0.4948, 0.2677], ["O", 0.6634, 0.9319, 0.2823], ["O", 0.5856, 0.3229, 0.7657], ["Zr", 0.4627, 0.1673, 0.3517], ["O", 0.9442, 0.0347, 0.8987], ["O", 0.6546, 0.3739, 0.2103], ["Zr", 0.4345, 0.5027, 0.3268], ["O", 0.6289, 0.409, 0.6488], ["O", 0.1405, 0.2463, 0.7156], ["O", 0.097, 0.7203, 0.6688], ["O", 0.8957, 0.8009, 0.5923], ["Si", 0.4653, 0.288, 0.6416], ["O", 0.62, 0.6304, 0.88], ["O", 0.2695, 0.7638, 0.5822], ["Si", 0.8893, 0.3141, 0.3405], ["O", 0.598, 0.867, 0.7428], ["O", 0.9375, 0.0667, 0.4439], ["O", 0.6409, 0.6803, 0.5629], ["Si", 0.4822, 0.1823, 0.5391], ["O", 0.15, 0.3621, 0.6071], ["O", 0.4026, 0.6148, 0.6151], ["O", 0.8653, 0.8124, 0.8435], ["Si", 0.6753, 0.8397, 0.3266], ["O", 0.7749, 0.7787, 0.3082], ["O", 0.8141, 0.6084, 0.3675], ["Zr", 0.6998, 0.0511, 0.6363], ["O", 0.3592, 0.4215, 0.8693], ["O", 0.4943, 0.1955, 0.4223], ["O", 0.4723, 0.9044, 0.6652], ["O", 0.4465, 0.3647, 0.37], ["O", 0.9918, 0.588, 0.4294], ["O", 0.1146, 0.574, 0.8658], ["O", 0.406, 0.1991, 0.6928], ["O", 0.1155, 0.0266, 0.4925], ["O", 0.8705, 0.4655, 0.6913], ["Si", 0.4811, 0.5661, 0.8434], ["Si", 0.2509, 0.876, 0.551], ["Zr", 0.2619, 0.7126, 0.6568], ["O", 0.9868, 0.0642, 0.8002], ["O", 0.1878, 0.2968, 0.4583], ["O", 0.7531, 0.9463, 0.3732], ["Zr", 0.2515, 0.6629, 0.8117], ["Zr", 0.9566, 0.7244, 0.7211], ["Si", 0.0938, 0.937, 0.3591], ["O", 0.1935, 0.5513, 0.4749], ["Si", 0.7112, 0.849, 0.7096], ["O", 0.5271, 0.7059, 0.3421], ["O", 0.0293, 0.912, 0.6732], ["O", 0.5936, 0.3108, 0.302], ["Si", 0.6471, 0.4388, 0.2642], ["Si", 0.5755, 0.7344, 0.6061], ["O", 0.8403, 0.4073, 0.6009], ["O", 0.0576, 0.0867, 0.6094], ["O", 0.1299, 0.7766, 0.5006], ["O", 0.2648, 0.8544, 0.8193], ["O", 0.5018, 0.0507, 0.7468], ["O", 0.2374, 0.4821, 0.778], ["O", 0.8822, 0.776, 0.4968], ["O", 0.2326, 0.4141, 0.3109], ["O", 0.256, 0.0334, 0.3485], ["O", 0.423, 0.5159, 0.4465], ["O", 0.754, 0.5823, 0.7324], ["Si", 0.2113, 0.961, 0.8073], ["O", 0.5299, 0.5273, 0.7903], ["Si", 0.9952, 0.4802, 0.7251], ["O", 0.8062, 0.5743, 0.2725], ["O", 0.5333, 0.0433, 0.3282], ["O", 0.8576, 0.6369, 0.9123], ["O", 0.39, 0.0099, 0.5275], ["Si", 0.9819, 0.9759, 0.8496], ["Si", 0.0694, 0.1464, 0.4805], ["O", 0.0217, 0.0351, 0.3561], ["Si", 0.9114, 0.0676, 0.3847], ["Si", 0.0276, 0.2072, 0.5886], ["O", 0.9479, 0.2248, 0.3707], ["O", 0.83, 0.8343, 0.7383], ["Si", 0.7945, 0.7013, 0.5482], ["Si", 0.7954, 0.4164, 0.545], ["O", 0.1664, 0.9322, 0.5839], ["Si", 0.6429, 0.069, 0.2843], ["O", 0.3286, 0.1159, 0.7857], ["O", 0.4553, 0.1816, 0.5986], ["O", 0.8766, 0.179, 0.6048], ["O", 0.5951, 0.0861, 0.229], ["Si", 0.0667, 0.585, 0.4797], ["Zr", 0.5049, 0.3731, 0.4439], ["Si", 0.4588, 0.1737, 0.747], ["O", 0.6574, 0.2629, 0.532], ["O", 0.679, 0.2053, 0.6641], ["O", 0.7922, 0.2107, 0.2972], ["Si", 0.7741, 0.6552, 0.8659], ["O", 0.3853, 0.3689, 0.6226], ["O", 0.057, 0.8641, 0.4154], ["O", 0.4276, 0.6779, 0.8382], ["O", 0.7542, 0.536, 0.8257], ["O", 0.1372, 0.9908, 0.8542], ["O", 0.6114, 0.8883, 0.5889], ["O", 0.6397, 0.7453, 0.6622], ["O", 0.09, 0.9027, 0.7623], ["Si", 0.2822, 0.4618, 0.4775], ["O", 0.0154, 0.4601, 0.3201], ["Si", 0.0394, 0.9319, 0.6137], ["O", 0.76, 0.542, 0.5455], ["O", 0.8061, 0.3609, 0.3795], ["O", 0.4303, 0.2742, 0.51], ["H", 0.7405, 0.4311, 0.1926], ["H", 0.6123, 0.1795, 0.2213], ["H", 0.1667, 0.3179, 0.3193], ["H", 0.1031, 0.4636, 0.3113], ["H", 0.9307, 0.6175, 0.9022], ["H", 0.0875, 0.4823, 0.8784], ["H", 0.3361, 0.3363, 0.852], ["H", 0.0087, 0.1295, 0.9086]]}, "structure_after_r2scan": {"lattice_angstrom": [[11.0, 0.0, 0.0], [-5.5, 9.526, 0.0], [0.0, 0.0, 26.987]], "sites_fractional": [["Mo", 0.1923, 0.678, 0.0591], ["S", 0.8582, 0.3445, 0.0005], ["S", 0.8573, 0.3445, 0.1165], ["Mo", 0.3577, 0.0106, 0.0587], ["S", 0.0271, 0.6781, 0.0013], ["S", 0.0246, 0.6777, 0.1166], ["Mo", 0.1919, 0.1779, 0.059], ["S", 0.8578, 0.8446, 0.0008], ["S", 0.8577, 0.8444, 0.1165], ["Mo", 0.3581, 0.5107, 0.0589], ["S", 0.0255, 0.1787, 0.0013], ["S", 0.0244, 0.1779, 0.1165], ["Mo", 0.5248, 0.8446, 0.0587], ["S", 0.1917, 0.5113, 0.001], ["S", 0.1915, 0.5108, 0.1168], ["Mo", 0.5239, 0.3435, 0.0589], ["S", 0.1911, 0.0111, 0.0008], ["S", 0.1911, 0.0106, 0.1166], ["Mo", 0.6911, 0.6784, 0.0583], ["S", 0.3581, 0.3441, 0.001], ["S", 0.3582, 0.3442, 0.117], ["Mo", 0.8577, 0.0109, 0.0586], ["S", 0.5238, 0.6775, 0.0007], ["S", 0.5249, 0.6779, 0.1166], ["Mo", 0.6913, 0.1775, 0.0585], ["S", 0.358, 0.8441, 0.0009], ["S", 0.3587, 0.8449, 0.1169], ["Mo", 0.8586, 0.5112, 0.0583], ["S", 0.5241, 0.1772, 0.0008], ["S", 0.5246, 0.1768, 0.1164], ["Mo", 0.0244, 0.8443, 0.0586], ["S", 0.6893, 0.5094, 0.0012], ["S", 0.6928, 0.5127, 0.1154], ["Mo", 0.0245, 0.345, 0.0588], ["S", 0.6912, 0.0107, 0.0006], ["S", 0.6916, 0.0112, 0.1166], ["O", 0.0062, 0.7969, 0.319], ["O", 0.3251, 0.7631, 0.7318], ["O", 0.8126, 0.0119, 0.6838], ["O", 0.9403, 0.4716, 0.5144], ["Si", 0.0352, 0.8605, 0.4724], ["Si", 0.8387, 0.684, 0.3168], ["O", 0.137, 0.5009, 0.69], ["O", 0.3367, 0.4713, 0.5299], ["Si", 0.6541, 0.4927, 0.7778], ["O", 0.0158, 0.1875, 0.5271], ["Si", 0.7511, 0.3694, 0.6506], ["O", 0.9728, 0.337, 0.7477], ["Si", 0.1386, 0.3818, 0.7343], ["Si", 0.3214, 0.4514, 0.5889], ["Si", 0.8233, 0.4972, 0.405], ["O", 0.7101, 0.4593, 0.449], ["Zr", 0.0111, 0.0424, 0.728], ["O", 0.0368, 0.6126, 0.7598], ["Si", 0.4747, 0.9054, 0.7236], ["O", 0.515, 0.4931, 0.2895], ["O", 0.6509, 0.9248, 0.2816], ["O", 0.5852, 0.3251, 0.7652], ["Zr", 0.4528, 0.1543, 0.3551], ["O", 0.9278, 0.0265, 0.8949], ["O", 0.5947, 0.3706, 0.2157], ["Zr", 0.4217, 0.509, 0.3502], ["O", 0.6283, 0.4097, 0.6477], ["O", 0.1405, 0.2482, 0.7124], ["O", 0.0962, 0.7205, 0.6676], ["O", 0.8918, 0.8031, 0.5914], ["Si", 0.4643, 0.2892, 0.6407], ["O", 0.621, 0.6421, 0.8772], ["O", 0.263, 0.7569, 0.5803], ["Si", 0.8815, 0.3111, 0.3378], ["O", 0.5982, 0.8716, 0.7402], ["O", 0.9392, 0.0713, 0.4408], ["O", 0.6386, 0.6819, 0.5605], ["Si", 0.4764, 0.1753, 0.5407], ["O", 0.1543, 0.3655, 0.6009], ["O", 0.4021, 0.6154, 0.6116], ["O", 0.8648, 0.8113, 0.8366], ["Si", 0.6666, 0.8413, 0.3282], ["O", 0.7635, 0.7762, 0.3115], ["O", 0.7994, 0.6014, 0.3699], ["Zr", 0.6995, 0.0545, 0.6333], ["O", 0.3595, 0.4346, 0.8675], ["O", 0.4923, 0.1794, 0.4274], ["O", 0.4718, 0.907, 0.6627], ["O", 0.4316, 0.3394, 0.3773], ["O", 0.986, 0.5828, 0.4277], ["O", 0.1199, 0.572, 0.8645], ["O", 0.4033, 0.2054, 0.6927], ["O", 0.112, 0.0238, 0.4907], ["O", 0.871, 0.4678, 0.6896], ["Si", 0.4828, 0.5755, 0.841], ["Si", 0.2458, 0.8703, 0.5495], ["Zr", 0.2601, 0.7116, 0.6554], ["O", 0.9848, 0.0657, 0.7973], ["O", 0.1912, 0.2953, 0.4578], ["O", 0.7523, 0.9584, 0.3714], ["Zr", 0.2495, 0.6645, 0.81], ["Zr", 0.9579, 0.7274, 0.7205], ["Si", 0.0834, 0.9274, 0.3574], ["O", 0.1877, 0.5471, 0.4734], ["Si", 0.7094, 0.8509, 0.7069], ["O", 0.5225, 0.7174, 0.3504], ["O", 0.0313, 0.9138, 0.6714], ["O", 0.5795, 0.2989, 0.3062], ["Si", 0.6157, 0.4322, 0.2719], ["Si", 0.5735, 0.7367, 0.6035], ["O", 0.8369, 0.405, 0.5995], ["O", 0.0604, 0.0893, 0.6071], ["O", 0.1257, 0.7734, 0.4989], ["O", 0.262, 0.8568, 0.817], ["O", 0.4978, 0.0532, 0.7443], ["O", 0.2388, 0.485, 0.7751], ["O", 0.8786, 0.7731, 0.496], ["O", 0.224, 0.4319, 0.332], ["O", 0.2475, 0.0178, 0.3487], ["O", 0.4128, 0.5186, 0.4362], ["O", 0.758, 0.5836, 0.7337], ["Si", 0.2089, 0.9641, 0.8062], ["O", 0.5318, 0.5324, 0.7887], ["Si", 0.9951, 0.4812, 0.7235], ["O", 0.7807, 0.5624, 0.2753], ["O", 0.5253, 0.0336, 0.3311], ["O", 0.8571, 0.6567, 0.9131], ["O", 0.3876, 0.0044, 0.5278], ["Si", 0.9762, 0.9752, 0.8471], ["Si", 0.0682, 0.1451, 0.4784], ["O", 0.0187, 0.0317, 0.3541], ["Si", 0.913, 0.0724, 0.3815], ["Si", 0.0287, 0.2086, 0.5858], ["O", 0.9543, 0.2311, 0.3666], ["O", 0.8293, 0.8361, 0.7347], ["Si", 0.7919, 0.7011, 0.5475], ["Si", 0.7907, 0.4148, 0.5438], ["O", 0.1615, 0.9277, 0.5817], ["Si", 0.6297, 0.0613, 0.2849], ["O", 0.3266, 0.1189, 0.7849], ["O", 0.4538, 0.1753, 0.6004], ["O", 0.88, 0.1834, 0.6039], ["O", 0.5735, 0.0778, 0.2314], ["Si", 0.0613, 0.5816, 0.4779], ["Zr", 0.4996, 0.3523, 0.4468], ["Si", 0.4567, 0.1772, 0.7464], ["O", 0.6511, 0.2611, 0.5318], ["O", 0.6797, 0.2065, 0.6642], ["O", 0.7799, 0.2022, 0.2971], ["Si", 0.7736, 0.6613, 0.8648], ["O", 0.3876, 0.3701, 0.618], ["O", 0.0471, 0.8571, 0.4141], ["O", 0.4304, 0.6881, 0.8335], ["O", 0.7502, 0.5339, 0.8276], ["O", 0.1325, 0.9927, 0.8526], ["O", 0.6099, 0.8906, 0.5864], ["O", 0.6362, 0.7463, 0.6597], ["O", 0.09, 0.9065, 0.7604], ["Si", 0.2814, 0.4636, 0.4731], ["O", 0.0003, 0.4574, 0.3149], ["Si", 0.0379, 0.9327, 0.6122], ["O", 0.7567, 0.5414, 0.5462], ["O", 0.7993, 0.3541, 0.3791], ["O", 0.4161, 0.2629, 0.5135], ["H", 0.6654, 0.4294, 0.1919], ["H", 0.5779, 0.1661, 0.2243], ["H", 0.1515, 0.3352, 0.3371], ["H", 0.096, 0.473, 0.315], ["H", 0.9322, 0.6366, 0.9083], ["H", 0.1117, 0.5041, 0.8887], ["H", 0.3245, 0.3476, 0.8499], ["H", 0.9912, 0.0984, 0.9173]]}, "definitions": "The barrier for holes is the channel's valence edge less the insulator's, and that for electrons is the insulator's conduction edge less the channel's. By our own rule, the glass's valence edge passes over one filled level for every 20 anions, which in oxides usually puts it 0.2 to 0.7 eV under the highest, and with nitrogen can put it further. Its conduction edge passes over up to as many empty levels that are spread over fewer than ten atoms.", "run_times": ["r²SCAN and HSE06 on the channel in our DFT code, 2 runs (3 to 12 atoms): 8 to 30 s each on 16 vCPUs (AMD EPYC, Intel Xeon).", "melt, quench and vibrations of the glass with PET-MAD, 6 runs (105 atoms): 2,096 to 2,919 s each on 4 vCPUs (AMD EPYC).", "r²SCAN relaxation of the glass in our DFT code, 6 runs (105 atoms): 147 to 298 s each on 16 vCPUs (AMD EPYC, Intel Xeon).", "levels of the glass in our DFT code, once with HSE06 and twice with dielectric-dependent PBE0, 6 runs (105 atoms): 172 to 448 s each on 16 vCPUs (AMD EPYC, Intel Xeon).", "melt and quench of the film with PET-MAD, 16 runs (132 atoms): 1,744 to 2,681 s each on 4 vCPUs (AMD EPYC).", "relaxation of the sheet on the film with PET-MAD and D3, 16 runs (168 atoms): 246 to 754 s each on 4 vCPUs (AMD EPYC, Intel Xeon).", "r²SCAN+rVV10 relaxation of the stack in our DFT code, 16 runs (168 atoms): 66 to 124 s each on 16 vCPUs (AMD EPYC, Intel Xeon)."]}